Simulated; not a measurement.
{"film": "amorphous In–Ga oxide (In:Ga = 1:5)", "defect": "one added F", "series": "Added F atoms in amorphous In–Ga oxide (In:Ga = 1:5), from site to site", "method": "Plane-wave PAW DFT in our DFT code, at the one k-point (¼, ¼, ¼) and at the film's own fixed lattice. r²SCAN found the structures, with the middle of a smooth cutoff at 330 eV in the searches and then at 540 eV. HSE06, DD-PBE0 and HISS are single points at those structures, at 510 eV. DD-PBE0 has 1/ε∞ = 0.298 of exact exchange, by the film's calculated ε∞, and HISS is a double range-separated hybrid. An even number of electrons was relaxed without spin, and then tested for a lower magnetic state in r²SCAN, but not in the hybrids. \"HSE06, relaxed\" is no single point, but has each structure converged again in HSE06. At each charge DFT relaxed starting structures about the site. Where a first round of those gave a form of the wanted sort, with an even number of electrons, a learned potential proposed more. The lowest form of that sort was taken, which needn't be the lowest in the cell. Where hops were searched, it then settled, step by step, into any lower minimum that it reaches with its charge kept, either over less than 0.2 eV or, if that minimum is no hop away, by a way no higher than its lowest hop. The film wasn't annealed about it. Only the ion F⁻ was searched, between the film's atoms or in the place of an O that it pushes out. The first starts lay within about 3.5 Å of the chosen O, and were followed wherever they relaxed to. A formation energy has the Fermi level at the same method's conduction edge, counts F from ½F₂ at rest, and has Kumagai and Oba's correction for a charge's images. The edges are from a 2×2×2 mesh through Γ. Electrons that spread over more than a quarter of the atoms are the band's, and give no value. Atoms' charges and spins, lengths and harmonic wavenumbers are r²SCAN's, the last with all but the defect's own atoms held. A free energy adds the ideal gases, those atoms' modes and an O₂'s spin states, less the chosen O's three modes for each O of the film that those atoms include or replace, and no other change in the film's vibrations or edges. To see whether the glass itself had relaxed, each of r²SCAN's forms was undone and relaxed, which can miss a gain. A form one hop away wasn't, and may include one. It's the end of a hop that was recorded, and others may end lower. In, Ga and Zn count as bonded to O, F or N within 2.65, 2.35 and 2.5 Å, and to Cl within 0.35 more. Two anions are bonded within 2.1 Å, or 2.3 with Cl. A metal's count of O leaves out an added O₂. Its bond to O is broken or made if it passes that length by 0.15 Å on both sides. Coordinates are in Å from the middle of the defect's anions, or from the O that has most of a lone hole, as are a form's distances to the chosen site and to other forms. The film's change leaves out any atom that is added or taken out, with its bonds.", "film's_making": "The film is modelled by 8 cubic, periodic and stoichiometric cells of 180 atoms, with no surface and no hydrogen of their own. A learned potential cooled each from a melt, at 10 K/ps from 1,900 to 700 K, at no pressure. r²SCAN relaxed the cells to zero pressure, though a cube keeps a shear stress of about 1 GPa, and aged them: it put a vacancy (neutral, and +2) or a proton at each O, or a hydride beside each metal atom, relaxed, undid that and relaxed again, and kept any form that was over 0.04 eV lower with no O–O or metal–metal bond. A wider search can still find lower ones. A sputtered or ALD film isn't made so, and its structure may differ.", "known_errors": "At 30 sites of ten such defects in three compositions, r²SCAN's search was repeated with up to twice the starts and other random shakes. Of their 55 forms, 51 kept their energy within 0.05 eV. The other four differed by 0.3 to 0.5 eV (20 to 35% of r²SCAN's mean gap), two each way, so a search can miss a lower form. In cells four times as large, relaxed again in r²SCAN at the lower cutoff and with no new search, 55 formation energies moved by 0.13 eV, and 39 levels by 0.12 (root mean squares; both about 9% of that gap). Those of charged added O, of two holes and of two trapped electrons moved by up to 0.5. At the same structures, 16 r²SCAN levels differed in VASP by 0.04 eV, and 47 formation energies by 0.08 (root mean squares; 3 and 6% of that gap).", "lab_check": "No energy or level of this defect in an amorphous film was compared with a measurement, so those and their trends with composition are unchecked. In crystals, the enthalpies of making ZnF₂ and GaF₃ from their metals' oxides and F₂, with O₂ given off, were compared with measured ones, at 298 K and with r²SCAN's harmonic modes. HSE06's were 2.5% off (0.05 eV for each F; a root mean square), within our bar of 0.2 eV, r²SCAN's and DD-PBE0's 3%, and HISS's 6%. HSE06's gap of amorphous InGaZnO₄ is 21% under measured ones, and DD-PBE0's and HISS's are 8 to 9% over.", "cell": {"atoms": "In12 Ga60 O108", "side_Å": 13.13, "film's_density_g/cm³": 5.5}, "site": "cell 6, site 101, an O that was chosen at random, apart from its cell's others", "cell's_gap_eV": {"r²SCAN": 1.68, "HSE06": 2.79, "DD-PBE0": 3.98, "HISS": 3.78, "HSE06, relaxed": 2.84}, "calculated_static_permittivity_in_the_correction": 11.8, "charges": [{"charge": "−1", "starting_structures": "45", "it_is": "a fluoride ion", "its_anions": [{"atom": "F", "its_metals_(and_how_many_O_each_has)": "Ga at 1.96 Å (4 O), In at 2.22 Å (5 O)", "Bader_charge_e": -0.79}], "from_the_chosen_site_Å": 3.18, "film's_change": {"furthest_move": "O by 0.71 Å", "move_over_0.5_Å": "1 O", "bonds_broken": "2 In–O", "bonds_made": "1 In–O"}, "atoms_within_3.5_Å_xyz": "F 0.00 0.00 0.00; Ga 0.75 -0.96 -1.54; In -2.14 0.00 -0.58; O -0.87 -0.21 -2.27; O 1.87 -1.88 -0.32; O 2.52 0.76 0.58; O -0.94 -2.65 -0.15; O -1.98 1.98 0.42; O -0.51 0.80 2.73; Ga 2.23 1.57 -1.00; Ga 0.65 -2.75 0.74; O 1.84 0.35 -2.31; O -2.59 -0.86 1.34; Ga -0.93 2.37 1.82; O 0.59 -2.33 2.52", "its_own_atoms'_wavenumbers_cm⁻¹": [390, 340, 178], "formation_energy_eV": {"r²SCAN": -3.08, "HSE06": -3.09, "DD-PBE0": -3.66, "HISS": -3.74, "HSE06, relaxed": -3.12}, "of_which_the_images'_correction_in_r²SCAN_eV": 0.12, "to_add_for_a_free_energy_eV": {"against": "1 bar of F₂", "100 °C": 0.33, "250 °C": 0.45}}], "note_on_the_runs": "A run of rough relaxations has up to four, with the time of all and the steps of the longest.", "run_times": ["rough r²SCAN relaxations of a search, in our DFT code, 14 runs (180 to 181 atoms): 87 to 2,352 s each on 4 vCPUs (AMD EPYC, Intel Xeon).", "relaxations with a learned potential, and not DFT (181 atoms): 7 s on one shared H100.", "r²SCAN relaxation and single point, in our DFT code, 2 runs (180 to 181 atoms): 288 to 460 s each on 8 vCPUs (Intel Xeon).", "single points in HSE06, DD-PBE0, HISS, with the search for lower states, in our DFT code, 2 runs (180 to 181 atoms): 42 to 68 s each on one H100.", "HSE06 relaxation and single point, in our DFT code, 2 runs (180 to 181 atoms): 22 to 25 s each on one H100.", "r²SCAN force constants by finite differences, in our DFT code, 2 runs (180 to 181 atoms): 239 to 455 s each on 8 vCPUs (AMD EPYC, Intel Xeon).", "the molecule F₂ in each method, with its modes, in our DFT code (2 atoms): 280 s on 8 vCPUs (Intel Xeon).", "single points in r²SCAN, HSE06, DD-PBE0, HISS, with the search for lower states, in our DFT code (180 atoms): 153 s on one H100.", "single points in HSE06, with the search for lower states, in our DFT code (180 atoms): 43 s on one H100."]}